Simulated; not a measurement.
{"formula": "AgIn3P2Se2", "space_group": "P-4m2", "property": "point defect", "of": {"defect": "Ni on In's site", "site": ["In", "1d", 0, 0, 0.5]}, "method": {"name": "DD-RSH-CAM supercell at one k-point, with the atoms held where r²SCAN+rVV10 left them after a search in PBEsol, and corrected for its size", "program": "VASP 6.6.1, with our DFT code for the band gap and the permittivities, and pydefect 0.10.1 for the correction", "known_error": "Only four levels of V to Ni in semiconductors were checked, which were 0.5 eV from measured ones on average and up to 1.2."}, "notes": ["Those differ slightly, which adds to the error of any difference between the runs, and can by itself fail a check.", "Charges from +1 to −3 were calculated, in a supercell of 64 atoms whose images lie 11.8 Å apart. There, at one mean-value k-point, away from Γ, VASP relaxed 23 defect structures with PBEsol, and then, with r²SCAN+rVV10, the best at each charge that the defect held. A relaxation stops, often at its first step in the second functional, once it is predicted to gain under 4 meV more in the first or 8 meV in the second, and that gain is counted. One that runs out of steps may have up to 50 meV left. The size correction (after Kumagai and Oba) uses a static permittivity of 10.3 to 11.2 by axis, from our DFT code's perturbation theory with r²SCAN. That functional gives this crystal a direct gap of only 0.47 eV, so the permittivity is a rough one, from a coarse k-mesh that avoids the points of high symmetry. Of two sites it is on the one that is lowest at a charge of −1, by 0.46 eV in PBEsol. Its other charges were started only there, and on another site its levels may differ.", "VASP then ran DD-RSH-CAM on three of the defect's structures and on the perfect cell, with the atoms held. Those are the states that were stable in r²SCAN or might become so, with any other spin that lay lowest in PBEsol but that neither of the two could hold, and the hybrid hasn't tested any other charge. The valence-band top is the perfect cell's highest level, moved by r²SCAN's step from its k-point to the true top, and the gap of 1.2 eV is DD-RSH-CAM's by our DFT code. DD-RSH-CAM's share of exact exchange falls from 100% at short range to 11% at long range, which is the inverse of the crystal's electronic permittivity, and is half way between at 0.4 Å.", "Where Ni has a partly filled d or f shell, its levels are less sure, since its structures and spins come from semilocal functionals, and a hybrid too can misplace such a shell.", "Only the nearest neighbours are listed, so longer bonds may be left out.", "The remaining notes are on the crystal's structure and ground state.", "r²SCAN+rVV10 puts Cu's and Ag's filled d levels too high, so such a compound's gap is typically 0.6 to 1.1 eV too narrow, and can close."], "caution": "Some of these results are doubtful; see the notes after them.", "structure": {"cell": {"a": 4.175, "c": 12.172}, "sites": [["Ag", "1a", 0, 0, 0], ["In", "1d", 0, 0, 0.5], ["In", "2f", 0.5, 0.5, 0.2597], ["P", "2g", 0, 0.5, 0.3795], ["Se", "2g", 0, 0.5, 0.8686]], "relaxed_in": "r²SCAN+rVV10", "starting_structure": "a calculated one, made by putting other elements into a structure from the Materials Project or the Crystallography Open Database and relaxing it with the learned potential PET-OMat"}, "values": {"host_band_gap_eV": 1.15, "stable_charges": [0, -1], "further_charges_may_be_stable": true, "transition_levels": [{"charges": "0/-1", "above_valence_band_eV": null, "below_conduction_band_eV": null}]}, "ground_state": {"method": "r²SCAN+rVV10", "program": "our DFT code", "energy_above_hull_meV_per_atom": 12, "magnetic_order": "none"}, "notes_on_the_results": {"notes": ["As the Fermi level rises through the gap, the defect's charge goes from 0 to −1. (0/−1) isn't settled: at a charge of 0, a further hole may well be held like the one before it, but this method can't show by how much. It isn't known whether the defect can turn positive.", "Counting from the valence-band top, the study from r²SCAN+rVV10's energies, in HSE06's gap of 0.9 eV, has (0/−1) not settled.", "At a charge of −1, with two unpaired electrons and 94% of the atoms' spin on one Ni, it has 4 P at 2.28 Å, where In had 4 P at 2.55 Å.", "In DD-RSH-CAM some of the charge is in a band at a charge of 0, so that state is left out.", "At a charge of −1, DD-RSH-CAM leaves a force of 1.4 eV/Å, net of any in the perfect cell, on an atom, so that state might gain up to some tenths of an eV by relaxing.", "These further numbers aren't settled. A state at a charge of 0 isn't counted, since some of the charge is in a band. If it is counted, then by DD-RSH-CAM's own states, at 0, −1 and −2, (0/−1) lies 0.50 eV inside the valence band. The energy of so spread a hole depends on the cell. At its one k-point, the perfect crystal's highest filled level lies 0.09 eV below the valence-band top, and the hole gains up to 0.17 eV by exchange with itself."]}, "run_times": {"this_property": ["Our DFT code, r²SCAN DFPT permittivity and Born charges with their ground state (8 atoms, 243 k-points, further k-points of its own for the field's response): 40 s on 16 vCPUs (AMD EPYC).", "Our DFT code, RPA@r²SCAN dielectric matrix at one q-point with its ground state (8 atoms, 4 k-points, 885 empty bands, 150 eV screening cutoff): 20 s on 16 vCPUs (AMD EPYC).", "Our DFT code, DD-RSH-CAM single point (8 atoms, 147 k-points): 75 s on 16 vCPUs (AMD EPYC).", "Our DFT code, r²SCAN single point, 2 runs (8 atoms): 8 s (50 k-points) and 14 s (243 k-points) on 4 vCPUs (AMD EPYC).", "Our DFT code, r²SCAN single point with band energies, 2 runs (8 atoms, 128 k-points): 12 s (bands at 3 k-points) and 20 s (bands at 78 k-points) on 4 vCPUs (AMD EPYC).", "Our DFT code, HSE06 single point, 2 runs (8 atoms, 147 k-points): 49 to 68 s each on 16 vCPUs (AMD EPYC).", "Our DFT code, r²SCAN single point with band energies (8 atoms, 147 k-points, bands at 4 k-points): 12 s on 4 vCPUs (AMD EPYC).", "Our DFT code, r²SCAN DFPT permittivity and Born charges with their ground state (8 atoms, 36 k-points): 3.8 min on 4 vCPUs (AMD EPYC).", "Our DFT code, r²SCAN DFPT Γ-point phonons with their ground state (8 atoms, 36 k-points): 12 min on 4 vCPUs (AMD EPYC).", "pydefect, finite-size charge corrections, 25 runs: 2 to 3 s each on 4 vCPUs, summing to 60 s.", "Its runs, timed or not, include those on the perfect crystal, and the semilocal search for the defect's structures."]}}